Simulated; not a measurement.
{"formula": "CaIrGe2", "space_group": "Cmcm", "property": "optical response and colour of a metal", "method": {"name": "r²SCAN", "program": "dft", "known_error": "In our tests on 21 metals, its reflectance near 633 nm missed the measured one by 4 percentage points in the median, but by 19 to 28 in copper, TiN and AuAl₂, and in an earlier test by 38 in VN."}, "notes": ["The spectrum is that of independent particles, without local fields or spin–orbit coupling. The free electrons' damping isn't calculated, but taken as 0.1 eV. The transitions between bands are smeared by 0.1 eV, and their lifetimes, which would smooth peaks and dips, are left out.", "A reflectance is a flat surface's at normal incidence, and the colour is that of its mirror reflection in daylight. They and ε are means over polarisations. The film is free-standing and has that mean ε, and the sunlight is AM1.5G. The sphere is far smaller than the wavelength, and a value for a range is a mean over photon energy.", "The lowest plasmon is taken as the first energy at which ε₁ rises through zero with an ε₂ under 2, or under 5 if that zero is sharp. The strongest peak of energy loss can lie far higher. Over 8 eV ε₁ often grazes zero, so the plasmon can be many eV wide, and another zero could have counted. Its energy hasn't been tested against measurement."], "caution": "The crystal's structure or ground state is in some doubt; see the notes after the results.", "structure": {"cell": {"a": 4.074, "b": 10.708, "c": 6.98}, "sites": [["Ca", "4c", 0, 0.0665, 0.25], ["Ir", "4c", 0, 0.7896, 0.25], ["Ge", "8f", 0, 0.3472, 0.0483]], "relaxed_in": "r²SCAN", "starting_structure": "a guess, made by putting other elements into another crystal's structure, and relaxing or resizing it with learned potentials"}, "values": {"unscreened_plasma_energy_of_free_electrons_eV": 4.53, "least_unscreened_plasma_energy_over_polarisations_eV": 3.47, "polarisation_of_plasmon_and_onset": "along a", "lowest_plasmon_eV": 17.05, "interband_onset_eV": null, "reflectance_percent": {"450 nm": 41, "550 nm": 45, "633 nm": 44, "650 nm": 44}, "permittivity_at_633_nm": {"ε1": 1.7, "ε2": 13}, "interband_ε2": {"0.5 eV": 38, "0.75 eV": 23, "1 eV": 26, "1.25 eV": 21, "1.5 eV": 14, "2 eV": 12, "3 eV": 9.8, "5 eV": 8.0}, "colour_CIELAB": {"L*": 72, "a*": -3, "b*": 3, "C*": 4}, "sunlight_absorbed_by_an_opaque_piece_percent": 47, "daylight_through_a_10_nm_film_percent": 33, "width_of_hyperbolic_range_eV": 0.0, "absorption_of_a_small_sphere_in_water_um2_per_um3": {"400 to 700 nm": 18, "700 to 1350 nm": 8.0}, "mean_interband_ε2_from_800_to_2500_nm": 23}, "ground_state": {"method": "r²SCAN", "program": "dft", "energy_above_hull_meV_per_atom": 53, "magnetic_order": "none"}, "notes_on_the_results": {"notes": ["The free electrons' plasma energy is 4.53 eV (5.3 along a, 3.5 along b and 4.6 along c). The plasmon is given for light polarised along a, where the crystal conducts best. That polarisation's ε₁ first rises through zero at 1.69 eV, but with an ε₂ of 14 that is too damped to count as a plasmon. The lowest zero that is sharp, or has little loss, is the plasmon at 17.05 eV.", "For light polarised along a, the ε₂ of the transitions between bands is already over 1 at 0.3 eV, the lowest energy that is looked at, so no onset is given. A clear window, in which it stays under 1 just above the plasmon, is looked for only where the plasmon lies under 5 eV.", "At 633 nm, by axis, ε is −0.30 + 15i along a, 2.0 + 12i along b and 3.5 + 11i along c. Depending on the polarisation, it reflects 49% along a, 43% along b and 39% along c, a contrast of 11 points by the unrounded values.", "The absorption of a small sphere of it in water has no strong, clear peak between 0.5 and 5 eV, but rises to 51 μm² per μm³ by 5 eV. The sphere's plasmon needs ε₁ near −3.5 and a small ε₂.", "From 4.08 eV to 6.54 eV, ε₁ is negative for one polarisation and positive for another, and that is the widest of several such stretches. But to count as hyperbolic it has to be larger in size than ε₂ in both, and no such range is 0.05 eV wide. Within that stretch it comes nearest at 5.60 eV, where ε is 0.66 + 9.0i along a, 3.1 + 6.6i along b and −2.0 + 8.0i along c.", "The remaining notes are on the crystal's structure and ground state.", "Another structure of this formula, one from OQMD in space group Immm, lies 29 meV per atom below the crystal."]}, "run_times": {"this_property": ["r²SCAN single point with independent-particle optics (8 atoms, 384 k-points, 122 bands, k·p interpolation between the k-points): 5.6 min on 4 vCPUs (Intel Xeon)."]}}